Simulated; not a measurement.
{"film": "RuAl", "face": "RuAl(100)", "precursor": "Ru(tmm)(CO)3", "co_reactants": ["AlH(CH3)2"], "abbreviations": {"tmm": "trimethylenemethane, C4H6"}, "about": "A calculated cycle of thermal atomic layer deposition (ALD), in growth on one face of the film itself, so it says nothing of nucleation on another material. Its values are calculated, and use a measurement only where they say so. The precursor and the process may never have been tried, and volatility wasn't calculated. * marks an adsorbed species, (g) a gas and (s) a solid. Formulas show which atoms are joined, and no multiple bonds.", "caveat": "In rev-vdW-DF2's tests of this slab with Cl, CO and an adatom, a finer k-mesh than the energies' moved an energy of adsorption by up to 0.02 eV (0.9%), a wider cell (where the site was the same) by 0.02 eV (0.9%), and more held layers by 0.02 eV (1.2%), where the percentages are of those energies' mean size.", "series": ["Thermal ALD on RuAl(100) with AlH(CH3)2, in which the metal's precursor changes", "Thermal ALD on RuAl(100) from Ru(tmm)(CO)3, in which the co-reactant changes", "Thermal ALD from Ru(tmm)(CO)3 and AlH(CH3)2, in which the film or its face changes"], "conditions": "Ru(tmm)(CO)3 at 10 Pa for 2 s, then AlH(CH3)2 at 100 Pa for 10 s, each followed by 5 s in vacuum. Single AlH(CH3)2 units are in equilibrium with larger molecules, which are taken to land as such units with no barrier.", "method": {"slab": "The slab was cut from the crystal at rev-vdW-DF2's lattice (a = 2.993 Å), and is 8.8 Å thick, with its lowest 57% of atoms held and Al outermost. In rev-vdW-DF2 it had the lowest surface energy of 8 endings of 5 low-index faces that aren't polar, each in its smallest cell, at chemical potentials midway between those of the film's equilibria with its two neighbouring solids.", "dft": "Plane-wave PAW DFT in our DFT code. Each adsorbed fragment and each step was calculated alone on a slab about 11 to 14 Å wide. Learned potentials proposed poses and paths, and rev-vdW-DF2 gave the structures and the adsorbates' harmonic vibrations. r²SCAN+rVV10, optB88-vdW and RPBE are single points on those. optB88-vdW is close kin to rev-vdW-DF2, so their agreement shows little. RPBE has no dispersion, and can leave a molecule unbound on those structures, which acts as a false barrier to its landing, so its kinetics means little for bulky precursors.", "network": "The steps were listed by rule: the loss of each ligand, the scissions of small fragments, chosen transfers of H and of ligands, and the ways to volatile products. A step outside that list may be faster. A metal complex or silane that any of our cycles doses is taken only in the pose in which it lands, even where a step makes it on the face. Some have a form that is lower by 0.2 to about 2 eV, so such a step can be far too slow. A larger ligand breaks down only by the one or two routes that a rough search with the learned potential PET-MAD found easiest, and takes H in one order. That choice matters: for one Ru precursor, adding other cycles' carbon fragments cut the growth 7 to 600 times, and the precursor's own deposition thousands of times. The co-reactant by itself runs on all this cycle's steps, which depend on the precursor's ligands, so its own deposit, and whether growth counts as self-limited, can differ greatly between cycles on one face.", "rates": "Harmonic transition-state theory, on the adsorbates' own modes less a saddle's lowest, with those under 50 cm⁻¹ raised to that, and ideal gases with their full entropy. There's no tunnelling, and equivalent paths count once. Diffusion and a molecule's landing in its adsorbed state are assumed to have no barrier. An atom joins or leaves a solid, with no barrier, as a bare adatom. On a flat face a lone one usually lies well above the solid, so the last ligand may leave more easily at a real step or island. A metal atom can also do so with one of the face's O, as at a kink, and in a further run with one halogen. Either can give etching, which may or may not be real. Where DFT's layers of a compound film's own elements, or of Al or Zn, gather into islands, atoms also pass straight between those and the solids, which can speed etching as well as growth, though a step's values are a lone adatom's. Other atoms first have to leave theirs.", "simulation": "Our own mean-field rate equations, with 15 sites a nm² and nothing fitted to measurements, ran from the clean face for up to 100 cycles. Residues can go on building up for thousands, so even a growth that isn't marked as still changing may later fall, or stop. By-products never return, one with a metal, Si or B but no C or H leaves no faster than its vapour pressure in that functional allows (where it isn't also a reactant, and the calculated solids and 100 Pa of O2 can make it up; RPBE's is often many powers of ten above the others', and can give false etching), and the face keeps its structure. In a cycle, residues stay on top and block the face, and a solid that their chemical potentials favour is only noted. The precursor was also run by itself, on the steps that all its cycles on this face share, and once more with its metal's carbides, nitrides, oxides and phosphides free to grow and one atomic layer of the film within reach. Any carbon of its own can also become graphite, with no barrier, in a third such run, and in no other. In those three its own O, and its N except on a nitride, are crowded as its other fragments are. No other solid has a surface of its own, so the model can miss the growth of an oxide that ends a real window. The cycles ended sooner only where they repeated exactly, or were very slow to integrate. Any others are marked as still changing if their deposit varied by over 5% plus 0.005 atoms a nm² in the last 30, unless they swing. A swing's mean can depend on the time steps. The metal and each calculated compound of the film's two elements can grow, with no barrier to nucleation or to mixing, though a bare metal atom reaches a compound only through its pure solid, and one atomic layer of the earlier film can react in each cycle, or in the whole of a reactant's run by itself. Many windows rest on that depth. Bare foreign adatoms that are under 1e-20 a site name no solid, unless the face also holds islands of them, or bare carbon chains.", "crowding": "A fragment's binding weakens as in DFT's layers of it, or of one with the same two or more atoms other than H, and steeply beyond the densest, which a small cell can make too sharp for a large ligand. Any other, and NH3, is raised by the layer's spreading pressure times its van der Waals footprint, and if it's volatile by at most its binding. Any attraction in DFT's layers is left out, unless single atoms gather into islands. A gas with a calculated vapour pressure counts as volatile above 1e-4 Pa, a sharp switch that can itself start or stop the growth. Only this cycle's own layers lend their curves, so another cycle on this face may crowd the same fragment differently. A molecule that may lie on top of the layer takes almost no room, so one that evaporates slowly can pile up past a layer. A metal complex's saddle is raised as its reactants are, and any other by the mean of its two sides. There are no hydrogen bonds between unlike species, so NH3 and H2O are hindered too much. In 5678 of our rev-vdW-DF2 calculations of a fragment or a saddle in a layer of another, made after this rule was chosen, the mean rise was 0.52 eV, and 0.80 eV by this rule, whose mean error was 0.50 eV (77% of the rises' mean size). 40% of those layers were of O, CO, Cl or F, and 75% on pure metals. A full layer can jam, since a step's products need their whole size in it, which can give a false lack of growth. Growth can be very sensitive to those sizes: making one residue 7% smaller cut one cycle's a hundredfold, and giving fragments that differ only in H their own sizes, in place of one, moved some onsets by over 200 K, in several functionals alike. The model also assumes that H crowds only H, that bare metal atoms crowd only each other, that a co-reactant's own O, N, halogen, Si, B, Al or Zn species crowd only each other (but for O beside a halide or oxide precursor), and that all the rest crowd each other. In DFT's layers those groups do crowd each other. The assumption stands in for a real layer's defects and for reactions on top of it, so the groups' amounts can add up to more than a real face holds. One further run has a single group. Where a layer was calculated in two cells, and its lone fragment binds more strongly in the wider one than in the narrower, that gain is left out, as is any smaller repulsion."}, "checks_against_measurements": ["This model missed our pass mark against published processes (70% of each outcome right, and temperatures within 50 K, better than guessing their median and 75% in order). So did an earlier version, whose cases guided its changes. It ran at its own doses, on flat faces, and is fitted to no case, but wasn't built blind to any. Growth counted, self-limited or not, at any temperature that the paper tried, unless one foreign solid stayed favoured. The figures are rev-vdW-DF2's. Its new cases are too few for a pass. Of 6 processes that grew the metal, it grew it in 3, but all of those are just old cases with one more dose. In 6 that grew an oxide or a nitride, it grew no metal, but nothing else either. For 7 precursors, its temperatures of decomposition were a mean 219 K from the published ones (42% of the absolute temperature; +162 K with its sign), or 120 K (23%; +40 K) if their carbon can become graphite, against 85 K for guessing their median. Many of the published ones are only upper bounds, and one is disputed. On the old cases, which are no test of the changes, it grew the metal in 19 of the 24 that did (RPBE in 4, and rev-vdW-DF2 in 2 if every adsorbate crowds every other), and wrongly in 3 of the 11 that didn't. It was off by 78 K (16%; +58 K) in 18 lowest reported temperatures of growth, against 47 K for guessing, and by 267 K (50%; +255 K) in 8 of decomposition, or 126 K (24%; +37 K) with graphite, against 86 K. Temperatures outside 50 to 650 °C count as those ends, and without graphite 9 of the 15 precursors didn't decompose below 650 °C. Most of the processes that grew the metal burn the ligands of Ru, Rh or Ir, and none confirms the model's growth from a chloride, or of a silicide or an aluminide.", "Against the tabulated enthalpies of 26 whole reactions of 12 precursors (halides, carbonyls and RuO₄), for each molecule of precursor, the mean absolute error was 1.57 eV (47% of the mean size) in rev-vdW-DF2, 1.59 (47%) in r²SCAN+rVV10, 1.94 (57%) in optB88-vdW and 1.76 (52%) in RPBE. Every one was too far uphill in every method, so the methods' spread doesn't show this error. VASP repeated three of them in all but RPBE, and was a further 0.05 to 0.36 eV uphill (2% to 13% of the error). In rev-vdW-DF2, 93 differences between them of over 0.3 eV (5.1 on average) were 15% off, and 95% had the right sign. So rev-vdW-DF2 missed our pass mark (0.5 eV and 15%). For 3 that burn two precursors' ligands, the mean absolute error was 5.53 eV (8.9% of the mean size) in rev-vdW-DF2, 4.46 (7.1%) in r²SCAN+rVV10, 5.67 (9.1%) in optB88-vdW and 4.88 (7.8%) in RPBE. So rev-vdW-DF2 missed our pass mark (the same).", "Against 15 barriers of small molecules on Ru, Rh, Ir and NiAl, derived from measurements (three are those of functionals that match molecular beams, one of them RPBE), the mean absolute error was 0.41 eV (46% of the mean size) in rev-vdW-DF2, 0.50 (55%) in r²SCAN+rVV10, 0.35 (39%) in optB88-vdW and 0.16 (18%) in RPBE. On average rev-vdW-DF2 put the 7 from the gas 0.56 eV (77%) too low, the 5 splittings on the surface 0.29 eV (31%) too low and the 3 recombinations 0.28 eV (22%) too high. In rev-vdW-DF2, 29 differences between them of over 0.2 eV (0.87 on average) were 58% off, and 86% had the right sign. So rev-vdW-DF2 missed our pass mark (0.2 eV and 25%, with differences under 50% off and 85% right in sign). RPBE met it. Trends between faces are barely tested. No measured case had a halogen, a precursor or a large ligand, or was on Mo or a silicide.", "Against 9 binding energies of H, O and small molecules on Ru, Rh and Ir, derived from measurements, the mean absolute error was 0.33 eV (29% of the mean size) in rev-vdW-DF2, 0.49 (43%) in r²SCAN+rVV10, 0.33 (29%) in optB88-vdW and 0.29 (25%) in RPBE. In rev-vdW-DF2, all of them were too strong. RPBE's error is mostly that of NH₃ and two alkanes, which it binds too weakly or not at all. In rev-vdW-DF2, 7 differences between them of over 0.2 eV (0.61 on average) were 25% off, and 100% had the right sign. So rev-vdW-DF2 missed our pass mark (0.2 eV and 25%, with differences under 50% off and 85% right in sign). Trends between faces are barely tested. No measured case had a halogen, a precursor or a large ligand, or was on Mo or a compound."], "this_network": {"fragments": 67, "steps": {"with a saddle": 95, "with no saddle on their lowest proposed path": 1}, "layers": 14}, "how_steps_are_given": "Each functional's list is the reaction energy and the barrier (electronic, in eV), and log10 of the rate constant per second at 200, 300 and 400 °C. All are for the bare face, and count from reactants that lie apart, so crowding changes them. A rate is the constant times each reactant's coverage, and a landing's is for one site at its dose's pressure. The bonds and the prefactor are rev-vdW-DF2's, and the prefactor goes with the electronic barrier at 300 °C. The lists of fastest steps rank only scissions, chosen transfers and desorption, and not additions or most other reverse steps, which may be faster.", "cycle": {"simulation": "rev-vdW-DF2's at 325 °C", "outcome": "the cycles deposit an excess of the co-reactant's metal, off the film's composition, with solid Al2O3 favoured; the co-reactant by itself, from the clean face, goes on depositing its own metal", "its last cycle's balance for each Ru atom, to two figures, without traces but with side reactions, which an endless supply of gas can make huge": "Ru(tmm)(CO)3(g) + 790 [AlH(CH3)2]2(g) + 0.9 [AlH(CH3)2]3(g) + 2500 AlH(CH3)2(g) → 0.1 Ru4Al13(s) + 0.57 RuAl6(s) + 330 Al(s) + 2200 Al(CH3)3(g) + 1600 AlH2(CH3)(g) + CH3C(CH2)CH3(g) + 3 CO(g) + 470 H2(g) + 27 CH3(g) + 19 CH4(g)", "route": "One closed route along that cycle's net flows, for one unit of RuAl6. Others run beside it, so its net reaction needn't be the balance.", "net": {"reaction": "Ru(tmm)(CO)3(g) + 3 [AlH(CH3)2]2(g) → RuAl6(s) + CH3C(CH2)CH3(g) + 3 CO(g) + 2 H2(g) + 12 CH3(g)", "electronic energy, and free energy at 200, 300 and 400 °C with each gas at 1 bar, in eV": {"rev-vdW-DF2": [22.47, 12.07, 10.16, 8.26], "r²SCAN+rVV10": [20.63, 10.23, 8.32, 6.43], "optB88-vdW": [22.87, 12.47, 10.56, 8.67], "RPBE": [20.46, 10.06, 8.14, 6.25]}, "agreement": "The functionals agree on the sign at 300 °C, where they differ by up to 2.42 eV, or 26% of its mean size.", "by_other_methods": {"about": "Enthalpy at 298 K, partly from measurement. The gases and the solid's free atoms are in each method, in Gaussians, with rev-vdW-DF2's vibrations. The atoms condense by their elements' measured enthalpies of sublimation (CRC Handbook, 2000), and a compound forms from its elements in rev-vdW-DF2. It has no spin–orbit coupling, whose lowering of a heavy atom would put deposition further downhill. No rate or simulation uses it. Against the tabulated enthalpies of 12 reductions of gaseous halides and oxides by H₂, the mean absolute error was 0.46 eV (20% of the mean size) in ωB97M-V, 0.55 (23%) in ωB97M(2) and 0.35 (15%) in CCSD(T). So ωB97M-V missed our pass mark (0.5 eV and 15%). On the 26 reactions by which the slabs' methods were checked, the mean absolute error was 0.72 eV (21% of the mean size) in ωB97M-V, 0.85 (25%) in ωB97M(2) and 0.32 (9.4%) in CCSD(T). On the 3 that burn ligands, the mean absolute error was 1.68 eV (2.7% of the mean size) in ωB97M-V, 1.68 (2.7%) in ωB97M(2) and 0.32 (2.1%) in CCSD(T) (on the 1 that gave a value). No scored case had Rh or Ir.", "enthalpy_at_25_°C_eV": {"CCSD(T)": 20.39, "ωB97M-V": 20.81, "ωB97M(2)": 21.67}}}, "doses": [{"dose": "Ru(tmm)(CO)3", "sum": "6 Al(s) + Ru(tmm)(CO)3(g) → RuAl6(s) + tmm* + 3 CO(g)", "steps": [{"step": "Ru(tmm)(CO)3(g) → Ru(tmm)(CO)3*", "rev-vdW-DF2": [-1.53, 0.0, 3.7, 3.7, 3.6], "r²SCAN+rVV10": [-1.53, 0.0, 3.7, 3.7, 3.6], "optB88-vdW": [-1.71, 0.0, 3.7, 3.7, 3.6], "RPBE": [-0.26, 0.0, 1.3, 0.9, 0.7]}, {"step": "Ru(tmm)(CO)3* → Ru(CO)3* + tmm*", "note": "Its top is the highest of several saddles.", "rev-vdW-DF2": [-2.79, 0.27, 10.2, 10.7, 11.0], "r²SCAN+rVV10": [-2.73, 0.34, 9.4, 10.0, 10.5], "optB88-vdW": [-2.75, 0.27, 10.1, 10.6, 11.0], "RPBE": [-2.91, 0.3, 9.8, 10.4, 10.8], "bonds_at_the_saddle": "Ru–C 2.21 Å", "log10_prefactor": 13.0}, {"step": "Ru(CO)3* → Ru(CO)2* + CO*", "rev-vdW-DF2": [0.96, 1.55, -3.7, -0.9, 1.1], "r²SCAN+rVV10": [1.18, 1.76, -6.0, -2.8, -0.6], "optB88-vdW": [0.87, 1.52, -3.4, -0.7, 1.2], "RPBE": [0.83, 1.77, -6.1, -2.9, -0.6], "bonds_at_the_saddle": "Ru–C 3.48 Å", "log10_prefactor": 12.7}, {"step": "Al(s) → Al*", "times": "6", "reaction_energy_eV": {"rev-vdW-DF2": 0.77, "r²SCAN+rVV10": 1.05, "optB88-vdW": 0.68, "RPBE": 0.73}}, {"step": "Ru(CO)2* + tmm* → Ru(tmm)(CO)2*", "rev-vdW-DF2": [0.29, 0.62, 6.4, 7.5, 8.3], "r²SCAN+rVV10": [0.16, 0.49, 7.7, 8.6, 9.2], "optB88-vdW": [0.34, 0.66, 6.0, 7.2, 8.0], "RPBE": [0.54, 0.81, 4.3, 5.8, 6.8], "bonds_at_the_saddle": "Ru–C 2.85 Å", "log10_prefactor": 13.0}, {"step": "Ru(tmm)(CO)2* → Ru(tmm)(CO)* + CO*", "rev-vdW-DF2": [1.07, 1.44, -3.1, -0.4, 1.4], "r²SCAN+rVV10": [1.0, 1.43, -2.9, -0.3, 1.5], "optB88-vdW": [1.14, 1.34, -2.1, 0.4, 2.1], "RPBE": [0.96, 1.56, -4.4, -1.5, 0.5], "bonds_at_the_saddle": "Ru–C 2.77 Å", "log10_prefactor": 12.2}, {"step": "Ru(tmm)(CO)* → Ru(tmm)* + CO*", "rev-vdW-DF2": [1.4, 1.48, -3.1, -0.4, 1.6], "r²SCAN+rVV10": [1.55, 1.55, -3.9, -1.0, 1.1], "optB88-vdW": [1.32, 1.47, -3.0, -0.3, 1.7], "RPBE": [1.22, 1.6, -4.4, -1.4, 0.7], "bonds_at_the_saddle": "Ru–C 2.44 Å", "log10_prefactor": 12.7}, {"step": "Ru(tmm)* → Ru(CH2C(CH)CH2)* + H*", "rev-vdW-DF2": [0.76, 1.69, -4.0, -1.1, 0.9], "r²SCAN+rVV10": [1.13, 1.81, -5.2, -2.1, 0.1], "optB88-vdW": [0.59, 1.74, -4.5, -1.5, 0.6], "RPBE": [0.82, 1.77, -4.8, -1.8, 0.3], "bonds_at_the_saddle": "C–H 1.40 Å", "log10_prefactor": 13.8}, {"step": "Ru(CH2C(CH)CH2)* → Ru* + CH2C(CH)CH2*", "rev-vdW-DF2": [0.09, 0.81, 4.1, 5.6, 6.6], "r²SCAN+rVV10": [0.25, 0.94, 2.7, 4.5, 5.7], "optB88-vdW": [0.0, 0.74, 4.8, 6.2, 7.2], "RPBE": [-0.03, 0.73, 4.9, 6.3, 7.2], "bonds_at_the_saddle": "Ru–C 2.73 Å", "log10_prefactor": 12.7}, {"step": "CH2C(CH)CH2* + H* → tmm*", "rev-vdW-DF2": [-0.74, 0.81, 4.1, 5.6, 6.7], "r²SCAN+rVV10": [-0.96, 0.63, 6.1, 7.3, 8.1], "optB88-vdW": [-0.68, 0.96, 2.6, 4.3, 5.6], "RPBE": [-0.78, 0.9, 3.2, 4.9, 6.0], "bonds_at_the_saddle": "C–H 1.42 Å", "log10_prefactor": 12.8}, {"step": "CO* → CO(g)", "times": "3", "rev-vdW-DF2": [0.86, 0.86, 6.8, 8.2, 9.2], "r²SCAN+rVV10": [0.86, 0.86, 6.7, 8.2, 9.1], "optB88-vdW": [0.88, 0.88, 6.6, 8.0, 9.0], "RPBE": [0.59, 0.59, 9.6, 10.5, 11.1], "log10_prefactor": 15.7}, {"step": "Ru* → Ru(s)", "reaction_energy_eV": {"rev-vdW-DF2": -1.54, "r²SCAN+rVV10": -1.83, "optB88-vdW": -1.37, "RPBE": -1.11}}, {"step": "1/6 Ru(s) + Al* → 1/6 RuAl6(s)", "times": "6", "reaction_energy_eV": {"rev-vdW-DF2": -1.14, "r²SCAN+rVV10": -1.45, "optB88-vdW": -1.07, "RPBE": -1.1}}]}, {"dose": "AlH(CH3)2", "sum": "3 [AlH(CH3)2]2(g) + tmm* → 6 Al(s) + CH3C(CH2)CH3(g) + 2 H2(g) + 12 CH3(g)", "steps": [{"step": "[AlH(CH3)2]2(g) → 2 AlH(CH3)2*", "times": "3", "rev-vdW-DF2": [-2.43, 0.0, 4.8, 4.4, 2.9], "r²SCAN+rVV10": [-2.72, 0.0, 4.9, 4.8, 4.2], "optB88-vdW": [-2.37, 0.0, 4.8, 4.5, 3.1], "RPBE": [-1.2, 0.0, 4.7, 3.1, 1.5]}, {"step": "AlH(CH3)2* → AlH(CH3)* + CH3*", "times": "6", "rev-vdW-DF2": [0.5, 0.67, 5.5, 6.7, 7.5], "r²SCAN+rVV10": [0.72, 0.81, 4.0, 5.4, 6.5], "optB88-vdW": [0.45, 0.65, 5.6, 6.8, 7.6], "RPBE": [0.34, 0.69, 5.3, 6.5, 7.4], "bonds_at_the_saddle": "Al–C 2.68 Å", "log10_prefactor": 12.5}, {"step": "AlH(CH3)* → Al(CH3)* + H*", "times": "6", "rev-vdW-DF2": [0.69, 0.91, 3.3, 4.9, 6.1], "r²SCAN+rVV10": [0.99, 1.24, -0.2, 2.1, 3.6], "optB88-vdW": [0.69, 0.88, 3.6, 5.2, 6.3], "RPBE": [0.69, 1.01, 2.3, 4.1, 5.4], "bonds_at_the_saddle": "Al–H 3.63 Å", "log10_prefactor": 13.0}, {"step": "tmm* + H* → CH3C(CH2)CH2*", "rev-vdW-DF2": [0.06, 1.0, 2.8, 4.6, 5.9], "r²SCAN+rVV10": [-0.15, 0.82, 4.7, 6.2, 7.2], "optB88-vdW": [0.15, 1.14, 1.3, 3.4, 4.9], "RPBE": [0.03, 1.12, 1.5, 3.5, 5.0], "bonds_at_the_saddle": "C–H 1.55 Å", "log10_prefactor": 13.4}, {"step": "CH3C(CH2)CH2* + H* → CH3C(CH2)CH3*", "rev-vdW-DF2": [0.23, 1.31, -0.8, 1.6, 3.3], "r²SCAN+rVV10": [0.25, 1.42, -2.0, 0.6, 2.4], "optB88-vdW": [0.26, 1.33, -1.1, 1.4, 3.1], "RPBE": [0.26, 1.35, -1.3, 1.2, 2.9], "bonds_at_the_saddle": "C–H 1.70 Å", "log10_prefactor": 13.1}, {"step": "CH3C(CH2)CH3* → CH3C(CH2)CH3(g)", "rev-vdW-DF2": [0.82, 0.82, 8.7, 10.2, 11.2], "r²SCAN+rVV10": [0.66, 0.66, 10.5, 11.6, 12.4], "optB88-vdW": [0.92, 0.92, 7.6, 9.3, 10.5], "RPBE": [0.01, 0.01, 13.0, 13.1, 13.1], "log10_prefactor": 17.4}, {"step": "Al(CH3)* → Al* + CH3*", "times": "6", "rev-vdW-DF2": [-0.21, 0.18, 10.7, 11.0, 11.3], "r²SCAN+rVV10": [-0.04, 0.4, 8.4, 9.1, 9.6], "optB88-vdW": [-0.28, 0.11, 11.5, 11.7, 11.8], "RPBE": [-0.32, 0.21, 10.4, 10.8, 11.1], "bonds_at_the_saddle": "Al–C 2.97 Å", "log10_prefactor": 12.7}, {"step": "CH3* → CH3(g)", "times": "12", "rev-vdW-DF2": [2.35, 2.35, -8.4, -4.3, -1.4], "r²SCAN+rVV10": [2.12, 2.12, -5.9, -2.2, 0.3], "optB88-vdW": [2.38, 2.38, -8.7, -4.5, -1.6], "RPBE": [2.03, 2.03, -5.0, -1.5, 1.0], "log10_prefactor": 16.4}, {"step": "2 H* → H2*", "times": "2", "rev-vdW-DF2": [0.34, 1.19, 0.7, 2.8, 4.3], "r²SCAN+rVV10": [0.15, 1.0, 2.8, 4.5, 5.8], "optB88-vdW": [0.44, 1.35, -1.0, 1.4, 3.2], "RPBE": [0.33, 1.31, -0.6, 1.8, 3.5], "bonds_at_the_saddle": "H–H 1.11 Å", "log10_prefactor": 13.3}, {"step": "H2* → H2(g)", "times": "2", "rev-vdW-DF2": [0.05, 0.05, 11.7, 11.7, 11.6], "r²SCAN+rVV10": [0.04, 0.04, 11.8, 11.7, 11.6], "optB88-vdW": [0.06, 0.06, 11.6, 11.6, 11.5], "RPBE": [-0.01, 0.0, 12.3, 12.1, 12.0], "log10_prefactor": 12.1}, {"step": "Al* → Al(s)", "times": "6", "reaction_energy_eV": {"rev-vdW-DF2": -0.77, "r²SCAN+rVV10": -1.05, "optB88-vdW": -0.68, "RPBE": -0.73}}]}]}, "competing_reactions": {"fastest_steps_of_each_reactant_and_ligand": {"Ru(tmm)(CO)3*": [{"step": "Ru(tmm)(CO)3* → Ru(CO)3* + tmm*", "values": "as above"}, {"step": "Ru(tmm)(CO)3* → Ru(tmm)(CO)2* + CO*", "note": "Its top is the highest of several saddles.", "rev-vdW-DF2": [-1.54, 0.36, 8.5, 9.1, 9.5], "r²SCAN+rVV10": [-1.4, 0.45, 7.6, 8.4, 8.9], "optB88-vdW": [-1.54, 0.46, 7.5, 8.2, 8.8], "RPBE": [-1.54, 0.76, 4.3, 5.6, 6.6], "bonds_at_the_saddle": "Ru–C 2.58 Å", "log10_prefactor": 12.3}, {"step": "Ru(tmm)(CO)3* → Ru(tmm)(CO)3(g)", "rev-vdW-DF2": [1.53, 1.53, 1.8, 4.6, 6.5], "r²SCAN+rVV10": [1.53, 1.53, 1.8, 4.6, 6.5], "optB88-vdW": [1.71, 1.71, 0.0, 3.1, 5.2], "RPBE": [0.26, 0.26, 13.0, 13.1, 13.1], "log10_prefactor": 18.1}], "AlH(CH3)2*": [{"step": "AlH(CH3)2* → AlH(CH3)* + CH3*", "values": "as above"}, {"step": "AlH(CH3)2* → Al(CH3)2* + H*", "rev-vdW-DF2": [0.85, 1.08, 2.9, 4.8, 6.2], "r²SCAN+rVV10": [1.06, 1.28, 0.8, 3.1, 4.7], "optB88-vdW": [0.81, 1.05, 3.2, 5.1, 6.4], "RPBE": [0.76, 1.0, 3.8, 5.6, 6.8], "bonds_at_the_saddle": "Al–H 3.69 Å", "log10_prefactor": 14.3}, {"step": "AlH(CH3)2* → AlH(CH3)2(g)", "rev-vdW-DF2": [1.99, 1.99, -1.8, 1.7, 4.1], "r²SCAN+rVV10": [2.23, 2.23, -4.4, -0.4, 2.3], "optB88-vdW": [1.97, 1.97, -1.6, 1.9, 4.3], "RPBE": [1.28, 1.28, 5.8, 8.0, 9.5], "log10_prefactor": 19.2}], "tmm*": [{"step": "tmm* → CH2C(CH)CH2* + H*", "rev-vdW-DF2": [0.74, 1.56, -2.1, 0.5, 2.4], "r²SCAN+rVV10": [0.96, 1.58, -2.4, 0.3, 2.2], "optB88-vdW": [0.68, 1.64, -3.0, -0.2, 1.8], "RPBE": [0.78, 1.68, -3.4, -0.6, 1.4], "bonds_at_the_saddle": "C–H 1.42 Å", "log10_prefactor": 14.2}], "CO*": [{"step": "CO* → CO(g)", "values": "as above"}, {"step": "CO* → C* + O*", "rev-vdW-DF2": [-0.47, 0.68, 4.5, 5.7, 6.5], "r²SCAN+rVV10": [-0.29, 0.87, 2.5, 4.0, 5.1], "optB88-vdW": [-0.59, 0.61, 5.3, 6.3, 7.0], "RPBE": [-0.27, 1.0, 1.1, 2.9, 4.1], "bonds_at_the_saddle": "C–O 2.13 Å", "log10_prefactor": 11.7}], "CH3*": [{"step": "CH3* → CH2* + H*", "rev-vdW-DF2": [0.78, 1.94, -7.1, -3.8, -1.4], "r²SCAN+rVV10": [1.02, 2.0, -7.7, -4.3, -1.8], "optB88-vdW": [0.7, 2.04, -8.2, -4.7, -2.2], "RPBE": [0.83, 2.09, -8.7, -5.1, -2.5], "bonds_at_the_saddle": "C–H 1.45 Å", "log10_prefactor": 13.3}, {"step": "CH3* → CH3(g)", "values": "as above"}]}, "the_precursor_alone": {"about": "One dose and purge of the precursor on the clean face at 400 °C, in rev-vdW-DF2's simulation.", "gases_given_off_less_taken_up_per_nm2": {"CO(g)": 3.6, "Ru(tmm)(CO)3(g)": -2.0, "H2(g)": 0.6, "C2H2(g)": 0.041, "CH3C(CH2)CH3(g)": 0.018, "CH3CCH(g)": 0.0053}, "left_on_each_nm2": {"tmm*": 1.2, "Ru(CO)2*": 1.1, "CH2C(C)CH2*": 0.47, "CH2C(CH)CH2*": 0.18}, "one_of_its_routes": "Ru(tmm)(CO)3(g) → Ru(CO)2* + tmm* + CO(g)", "steps": [{"step": "Ru(tmm)(CO)3(g) → Ru(tmm)(CO)3*", "values": "as above"}, {"step": "Ru(tmm)(CO)3* → Ru(CO)3* + tmm*", "values": "as above"}, {"step": "Ru(CO)3* → Ru(CO)2* + CO*", "values": "as above"}, {"step": "CO* → CO(g)", "values": "as above"}]}, "by_thermodynamics": {"about": "Each reactant's most favourable overall reaction by itself or with the film, whatever its rate, among the calculated solids and this network's gases, by rev-vdW-DF2's free energy at 300 °C.", "Ru(tmm)(CO)3": {"reaction": "2 RuAl(s) + Ru(tmm)(CO)3(g) → Al2O3(s) + 3 Ru(s) + 11/2 C(s) + 3/2 CH4(g)", "electronic energy, and free energy at 200, 300 and 400 °C with each gas at 1 bar, in eV": {"rev-vdW-DF2": [-11.11, -10.55, -10.43, -10.3], "r²SCAN+rVV10": [-11.76, -11.2, -11.08, -10.95], "optB88-vdW": [-11.56, -11.0, -10.88, -10.75], "RPBE": [-7.97, -7.41, -7.29, -7.16]}, "agreement": "The functionals agree on the sign at 300 °C, where they differ by up to 3.79 eV, or 38% of its mean size."}, "AlH(CH3)2": {"reaction": "2 RuAl(s) + AlH(CH3)2(g) → Ru2Al3(s) + 1/4 C(s) + 7/4 CH4(g)", "electronic energy, and free energy at 200, 300 and 400 °C with each gas at 1 bar, in eV": {"rev-vdW-DF2": [-2.38, -2.33, -2.35, -2.35], "r²SCAN+rVV10": [-2.65, -2.59, -2.61, -2.62], "optB88-vdW": [-2.22, -2.17, -2.18, -2.19], "RPBE": [-2.33, -2.28, -2.3, -2.3]}, "agreement": "The functionals agree on the sign at 300 °C, where they differ by up to 0.43 eV, or 18% of its mean size."}}, "decomposition_in_the_gas": {"method": "Single points in Gaussian bases in our DFT code, on PBE0-D3(BJ) structures, for the single steps that a search with the learned potential OrbMol-v2 found likeliest. Saddles have transition-state theory's rates, and bonds that break without one a ceiling, from rejoining at every collision. The rates are for 10 Pa of the vapour in 100 Pa of N2, and are forward ones alone, so less is lost where the products rejoin. Surfaces, chains and routes of several steps aren't counted, and can be far faster. Against 5 measured rates of silanes' and aluminium alkyls' eliminations at high pressure, the rates were off by a mean factor of 18.1 in ωB97M-V, 19.8 in PBE0-D3(BJ) and 86.0 in r²SCAN-D4. As free-energy barriers, in ωB97M-V, 8 differences between them of over 0.2 eV (0.68 on average) were 29% off, and 100% had the right sign. So ωB97M-V missed our pass mark (tenfold, with differences under 50% off and 85% right in sign). No transition metal's rate was checked, nor the slowing at low pressure. These rates aren't in the simulation.", "Ru(tmm)(CO)3": {"fastest_at_400_°C": "Ru(tmm)(CO)3 → Ru(tmm)(CO)2 + CO", "log10 of a ceiling on the calculated channels' forward rate per second at 200, 300 and 400 °C": {"ωB97M-V": [-0.9, 2.5, 4.6], "PBE0-D3(BJ)": [-3.2, 0.6, 3.2], "r²SCAN-D4": [-3.7, 0.2, 2.9], "ωB97M(2)": [-2.6, 1.1, 3.6], "CCSD(T)": [-1.5, 2.0, 4.3]}}, "AlH(CH3)2": {"fastest_at_400_°C": "AlH(CH3)2 → AlH(CH3) + CH3", "log10 of a ceiling on the calculated channels' forward rate per second at 200, 300 and 400 °C": {"ωB97M-V": [-20.9, -14.0, -9.5], "PBE0-D3(BJ)": [-19.9, -12.5, -7.8], "r²SCAN-D4": [-18.8, -11.5, -6.9], "ωB97M(2)": [-21.1, -13.9, -9.3], "CCSD(T)": [-20.2, -13.2, -8.7]}, "notes_on_the_results": {"doubts": ["The splitting of Al2H2(CH3)4 or Al3H3(CH3)6 isn't counted as decomposition. In ωB97M-V, under 0.1% of the formula units in 10 Pa are single AlH(CH3)2 at 100 °C, and 99.9% at 400 °C. The total lacks their reactions with each other, and the oligomers' own channels."]}}}}, "simulated_growth": {"about": "Simulated every 25 °C. Growth is the metal's atoms a nm² in the last cycle, and counts from 0.15. It's unlimited, as in chemical vapour deposition, if it's over 30 or if a dose of the precursor by itself still deposits over a quarter as much after 200 to 1,900 s of it, on the shared steps, which lack any traps or routes that this cycle's add. That deposit may then still be changing, by tenfold or more. What one reactant deposits otherwise is named at about that share, and etching is a net loss of the metal. Such rates assume an endless supply of gas. Self-limited growth needn't be saturated, since the cycle may clear the residues that stop a reactant by itself. A window is where growth is self-limited, the metal's share of the deposit is within 9 at.% of the film's, the precursor doesn't go on depositing with its residues, and no foreign solid is named. One is named only if it's favoured at the end of every dose (in unlimited growth, of the precursor's), among the elements and the incomplete set of compounds, nearly all binary, that were calculated. The face also has to hold over one atom a nm² of each of its foreign elements, even if only in whole ligands, so a solid may be favoured within a window too. Of several, the one that gains most for each of its atoms is named, though another may be more stable. All four functionals put every checked deposition from a halide, a carbonyl or RuO4 too far uphill, by about half of its enthalpy's mean size, so a lack of growth, or etching, may be false even where they agree.", "doubt": "Any metal from the precursor by itself grows at this compound face's rates, though it would soon cover the face, so such growth may be false. The precursor's carbon has no sink in the model's main runs, so any that stays shuts the face, and limits the growth by assumption. A lack of deposition by the precursor alone, or a window's upper end, is therefore no sign that it's stable. In the other limit, if its carbon can also become graphite with no barrier, which may be too easy, the precursor alone first goes on depositing at 400 °C in rev-vdW-DF2. Only bare C atoms and chains become graphite, so any other fragments can jam the face, and delay that by over 100 K.", "rev-vdW-DF2": {"outcomes": {"50 to 175 °C": "no growth of RuAl, with solid C favoured", "200 °C": "no growth of RuAl, with solid Al2O3 favoured", "225 °C": "no growth of RuAl, with solid Al2O3 favoured; the co-reactant by itself, from the clean face, goes on depositing its own metal", "250 to 300 °C": "the cycles deposit an excess of the co-reactant's metal, with solid Al2O3 favoured; the co-reactant by itself, from the clean face, goes on depositing its own metal", "325 to 375 °C": "the cycles deposit an excess of the co-reactant's metal, off the film's composition, with solid Al2O3 favoured; the co-reactant by itself, from the clean face, goes on depositing its own metal", "400 to 650 °C": "unlimited growth, off the film's composition, with solid C favoured; the co-reactant by itself, from the clean face, goes on depositing its own metal"}, "°C": [100, 150, 200, 250, 300, 350, 400], "Ru in a cycle": [0, 0, 0, 0, 0.1, 0.28, 0.87], "Al in a cycle": [0, 0, 0.098, 2.3, 24, 230, 1900], "Ru from the precursor alone, with no sink for its carbon": [0, 0, 0, 0, 0.0059, 0.022, 0.25], "Ru from the precursor alone, if its residues can form solids, and its carbon graphite, with no barrier": [0, 0, 0, 0, 0.0059, 0.023, 0.21], "atoms from AlH(CH3)2 alone, in one dose after a long exposure of the clean face": [0, 0, 0.12, 2.1, 27, 250, 2000], "still_changing_in_the_last_cycle": "200 and 275 °C", "C left in broken ligands by its first dose": [0, 0.0054, 0.028, 0.059, 0.18, 0.76, 2.7], "at_225_°C_where_the_cycles_give_no_growth": {"left_on_each_nm2": {"AlH2(CH3)*": 8.3, "Al*": 7.7, "Ru(CO)2*": 3.2, "H*": 0.7}, "most_limiting_step": "None was confirmed. Making Ru(tmm)* → Ru* + tmm* ten times faster both ways raises the growth a few cycles later from 4.1e-05 to 0.00035, the most of 27 tried that pile up no residue, but that gain fades. Over the last 20 of 200 more cycles the mean growth is 4.1e-05 with that haste, and 3.2e-05 without. No other step was followed so long."}}, "r²SCAN+rVV10": {"outcomes": {"50 to 225 °C": "no growth of RuAl, with solid C favoured", "250 °C": "no growth of RuAl, with solid C favoured; the co-reactant by itself, from the clean face, goes on depositing its own metal", "275 °C": "no growth of RuAl, with solid Al2O3 favoured; the co-reactant by itself, from the clean face, goes on depositing its own metal", "300 to 325 °C": "the cycles deposit an excess of the co-reactant's metal, with solid Al2O3 favoured; the co-reactant by itself, from the clean face, goes on depositing its own metal", "350 to 400 °C": "the cycles deposit an excess of the co-reactant's metal, with solid C favoured; the co-reactant by itself, from the clean face, goes on depositing its own metal", "425 to 650 °C": "unlimited growth, off the film's composition, with solid C favoured; the co-reactant by itself, from the clean face, goes on depositing its own metal"}, "°C": [100, 150, 200, 250, 300, 350, 400], "Ru in a cycle": [0, 0, 0, 0, 0.014, 0.08, 0.11], "Al in a cycle": [0, 0, 0, 0.054, 1.8, 20, 140], "Ru from the precursor alone, with no sink for its carbon": [0, 0, 0, 0, 0, 0.021, 0.085], "Ru from the precursor alone, if its residues can form solids, and its carbon graphite, with no barrier": [0, 0, 0, 0, 0, 0.021, 0.061], "atoms from AlH(CH3)2 alone, in one dose after a long exposure of the clean face": [0, 0, 0, 0.22, 2.2, 20, 140], "still_changing_in_the_last_cycle": "250 °C", "C left in broken ligands by its first dose": [0, 0, 0.011, 0.023, 0.052, 0.19, 0.83], "at_275_°C_where_the_cycles_give_no_growth": {"left_on_each_nm2": {"AlH2(CH3)*": 9.1, "Al*": 5.6, "Ru(CO)3*": 1.6, "Ru(tmm)*": 1.1}, "most_limiting_step": "The face is still slowly filling with C, of which the doses remove less than they bring."}}, "optB88-vdW": {"outcomes": {"50 to 200 °C": "no growth of RuAl, with solid C favoured", "225 to 250 °C": "no growth of RuAl, with solid Al2O3 favoured", "275 to 300 °C": "the cycles deposit an excess of the co-reactant's metal, with solid Al2O3 favoured; the co-reactant by itself, from the clean face, goes on depositing its own metal", "325 to 350 °C": "growth, off the film's composition, with solid C favoured; the co-reactant by itself, from the clean face, goes on depositing its own metal", "375 to 425 °C": "the cycles deposit an excess of the co-reactant's metal, off the film's composition, with solid C favoured; the co-reactant by itself, from the clean face, goes on depositing its own metal", "450 to 475 °C": "unlimited growth, off the film's composition, with solid C favoured; a dose converts or removes nearly all of the main solid within reach, so the amounts may depend on that assumed depth; the co-reactant by itself, from the clean face, goes on depositing its own metal", "500 to 650 °C": "unlimited growth, off the film's composition, with solid C favoured; the co-reactant by itself, from the clean face, goes on depositing its own metal"}, "°C": [100, 150, 200, 250, 300, 350, 400], "Ru in a cycle": [0, 0, 0, 0, 0, 0.4, 1.6], "Al in a cycle": [0, 0, 0.049, 0.26, 4.8, 27, 200], "Ru from the precursor alone, with no sink for its carbon": [0, 0, 0, 0.029, 0, 0.012, 0.076], "Ru from the precursor alone, if its residues can form solids, and its carbon graphite, with no barrier": [0, 0, 0, 0.029, 0, 0.013, 0.098], "atoms from AlH(CH3)2 alone, in one dose after a long exposure of the clean face": [0, 0, 0.017, 0.13, 3.6, 28, 200], "still_changing_in_the_last_cycle": "225 to 250 °C", "C left in broken ligands by its first dose": [0, 0, 0.036, 0.091, 0.2, 0.6, 2.3], "at_250_°C_where_the_cycles_give_no_growth": {"left_on_each_nm2": {"Al*": 8.8, "AlH2(CH3)*": 8.1, "Ru(CO)2*": 3.7, "H*": 0.85}, "most_limiting_step": "Ru(CO)2* → Ru(CO)* + CO*, in the dose and purge of AlH(CH3)2. Its barrier on the bare face is 1.98 eV. Made ten times faster both ways, it raises the growth a few cycles later from 1.8e-05 to 6.6e-05, the most of 1 tried that pile up no residue. Over the last 20 of 200 more cycles the mean growth is 0.00021 with that haste, and 2.1e-05 without."}}, "RPBE": {"outcomes": {"50 °C": "no growth of RuAl", "75 to 100 °C": "no growth of RuAl, with solid C favoured", "125 to 200 °C": "no growth of RuAl, with solid Al2O3 favoured", "225 to 300 °C": "the cycles deposit an excess of the co-reactant's metal, with solid Al2O3 favoured; the co-reactant by itself, from the clean face, goes on depositing its own metal", "325 to 500 °C": "the cycles deposit an excess of the co-reactant's metal, with solid C favoured; the co-reactant by itself, from the clean face, goes on depositing its own metal", "525 to 575 °C": "unlimited growth, off the film's composition, with solid C favoured; the co-reactant by itself, from the clean face, goes on depositing its own metal", "600 to 650 °C": "unlimited growth, off the film's composition; the co-reactant by itself, from the clean face, goes on depositing its own metal"}, "°C": [100, 150, 200, 250, 300, 350, 400], "Ru in a cycle": [0, 0, 0, 0, 0, 0, 0], "Al in a cycle": [0, 0.022, 0.26, 1.7, 6.8, 62, 430], "Ru from the precursor alone, with no sink for its carbon": [0, 0, 0, 0, 0, 0, 0], "Ru from the precursor alone, if its residues can form solids, and its carbon graphite, with no barrier": [0, 0, 0, 0, 0, 0, 0], "atoms from AlH(CH3)2 alone, in one dose after a long exposure of the clean face": [0, 0, 0.096, 1.3, 6.5, 62, 430], "still_changing_in_the_last_cycle": "175 °C", "C left in broken ligands by its first dose": [0, 0, 0, 0.013, 0.026, 0.07, 0.26], "at_200_°C_where_the_cycles_give_no_growth": {"left_on_each_nm2": {"Al*": 5.1, "AlH2(CH3)*": 2.2, "H*": 1.4, "Ru(CO)3*": 1.2}}}, "rev-vdW-DF2, if every adsorbate crowds every other": {"50 to 225 °C": "no growth of RuAl, with solid C favoured", "250 to 300 °C": "no growth of RuAl, with solid C favoured; the co-reactant by itself, from the clean face, goes on depositing its own metal", "325 to 350 °C": "the cycles deposit an excess of the co-reactant's metal, with solid C favoured; the co-reactant by itself, from the clean face, goes on depositing its own metal", "375 °C": "unlimited growth, off the film's composition, with solid C favoured; the co-reactant by itself, from the clean face, goes on depositing its own metal", "400 to 425 °C": "the cycles deposit an excess of the co-reactant's metal, off the film's composition, with solid C favoured; the co-reactant by itself, from the clean face, goes on depositing its own metal", "450 to 650 °C": "unlimited growth, off the film's composition, with solid C favoured; the co-reactant by itself, from the clean face, goes on depositing its own metal"}}, "one_simulated_cycle": {"about": "Cycle 100 of rev-vdW-DF2's simulation at 325 °C, on each nm². Only the largest amounts are given.", "doses": [{"dose": "Ru(tmm)(CO)3", "gases_given_off_less_taken_up": {"CO(g)": 0.58, "Ru(tmm)(CO)3(g)": -0.22, "H2(g)": 0.032}, "left_after_its_purge": {"Al*": 8.3, "Ru(CO)2*": 2.1, "tmm*": 1.1, "Ru(tmm)*": 0.065}, "change_in_solids": {"Al(s)": -0.57, "RuAl6(s)": 0.074}}, {"dose": "AlH(CH3)2", "gases_given_off_less_taken_up": {"AlH(CH3)2(g)": -540, "Al(CH3)3(g)": 470, "AlH2(CH3)(g)": 340, "[AlH(CH3)2]2(g)": -170, "H2(g)": 100, "CH3(g)": 5.9, "CH4(g)": 4.2}, "left_after_its_purge": {"Al*": 8.3, "Ru(CO)2*": 2.0, "tmm*": 0.98}, "change_in_solids": {"Al(s)": 73, "RuAl6(s)": 0.05}}]}, "simulated_window_up_to_400_°C": {"rev-vdW-DF2": "none", "r²SCAN+rVV10": "none", "optB88-vdW": "none", "RPBE": "none", "agreement": "No functional has one.", "rev-vdW-DF2, if every adsorbate crowds every other": "none"}}